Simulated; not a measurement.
{"formula": "SrNi6Ge4", "space_group": "P-6m2", "property": "relaxed structure and formation energy", "method": {"name": "r²SCAN", "program": "dft", "known_error": "On alloys and other crystals with few anions or none in our tests, it missed measured formation enthalpies by 0.05 eV per atom and volumes by 1.5% on average. Its competing phases and elements may have used any of our builds. Put on one zero, their energies agreed within 0.13 meV per atom in nine of ten, but about one magnetic run in fifty ended in another state."}, "notes": ["A learned potential took the relaxation's first steps, and DFT finished it. No distortion of lower symmetry was looked for, except any that an order of spins or orbitals brings, so the crystal may be unstable against one.", "The hull is built from a list of measured and predicted phases of these elements, in the same method. Most of those were relaxed by a learned potential and then loosely by DFT, which in a few left the potential's cell as it was.", "In our tests the cohesive energies of 22 transition metals missed by 0.4 eV per atom on average, and a compound carries its elements' errors in proportion.", "The states at the Fermi level are averaged over about 0.1 eV.", "A label such as Ni1 counts that element's sites, in the structure's order.", "The formation energy is relative to fcc Sr (ferromagnetic in r²SCAN, unlike the real metal; the moments lower that metal by about 8 meV per Sr atom), ferromagnetic fcc Ni and diamond Ge.", "Our list of phases has no other structure of this formula, so none was compared."], "values": {"formation_energy_eV_per_atom": -0.341, "energy_above_hull_meV_per_atom": 57, "cohesive_energy_eV_per_atom": 4.45, "band_gap_eV": 0.0, "states_at_fermi_level_per_eV_per_atom": 0.49, "unenhanced_sommerfeld_coefficient_mJ_per_K2_per_mol_of_atoms": 1.14, "density_g_per_cm3": 7.92, "volume_Å3_per_atom": 13.92, "magnetic_order": "none", "dimensions_of_bonding": 3, "is_polar": false, "nearest_neighbours_Å": {"Ni–Ge": 2.39, "Sr–Ge": 3.0}, "neighbours": {"Sr": "6 Ge at 3.00 Å and 12 Ni (6 at 3.12 and 6 at 3.43 Å)", "Ni1": "5 Ge (1 at 2.40 and 4 at 2.48 Å), 6 Ni (2 at 2.64 and 4 at 2.84 Å) and 2 Sr at 3.43 Å", "Ni2": "4 Ge (2 at 2.39 and 2 at 2.41 Å), 6 Ni (2 at 2.54 and 4 at 2.84 Å) and 2 Sr at 3.12 Å", "Ge1": "9 Ni (3 at 2.40 and 6 at 2.41 Å)", "Ge2": "6 Ni (2 at 2.39 and 4 at 2.48 Å), 2 Ge at 2.81 Å and 2 Sr at 3.00 Å"}, "shortest_distances_of_other_pairs_Å": {"Sr–Sr": 3.82}, "lowest_mixture_of_other_formulas": [{"formula": "SrNi5Ge3", "space_group": "Cmcm", "share_of_atoms": 0.818, "formation_energy_eV_per_atom": -0.428, "structure_is_from": "Alexandria"}, {"formula": "NiGe", "space_group": "Pnma", "share_of_atoms": 0.182, "formation_energy_eV_per_atom": -0.263, "structure_is_from": "the Materials Project"}], "energy_above_that_mixture_meV_per_atom": 57}, "structure": {"cell": {"a": 6.803, "c": 3.821}, "sites": [["Sr", "1a", 0, 0, 0], ["Ni", "3j", 0.5372, 0.4628, 0], ["Ni", "3k", 0.209, 0.791, 0.5], ["Ge", "1c", "1/3", "2/3", 0], ["Ge", "3k", 0.8041, 0.1959, 0.5]], "relaxed_in": "r²SCAN", "before_relaxation": {"source": "a calculated one from the Alexandria database", "space_group": "P-6m2", "cell": {"a": 6.895, "c": 3.834}, "sites": [["Sr", "1a", 0, 0, 0], ["Ni", "3j", 0.5371, 0.4629, 0], ["Ni", "3k", 0.2082, 0.7918, 0.5], ["Ge", "1c", "1/3", "2/3", 0], ["Ge", "3k", 0.8048, 0.1952, 0.5]]}}, "notes_on_the_results": {"notes": ["The relaxed crystal is itself among the listed phases, one from Alexandria.", "No lower state came from starting with parallel spins."]}, "run_times": {"relaxation_and_ground_state": ["The learned potential PET-OMat, first guess at the structure, which DFT may not use (11 atoms): 10 s on 4 vCPUs (AMD EPYC).", "r²SCAN single point, 5 runs (11 atoms): from 6 s (225 k-points, light settings) to 44 s (832 k-points) on 4 vCPUs (Intel Xeon), summing to 1.8 min.", "r²SCAN relaxation (11 atoms, 360 k-points, 6 steps): 19 s on 4 vCPUs (AMD EPYC).", "r²SCAN single point with band energies (11 atoms, 360 k-points, bands at 144 k-points): 44 s on 4 vCPUs (Intel Xeon 6975P-C).", "Together these used 12 vCPU-minutes."]}}